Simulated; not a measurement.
{"formula": "LaO(OH)", "space_group": "P2_1/m", "property": "electric field gradients and quadrupole couplings", "method": {"name": "r²SCAN", "program": "dft", "known_error": "In our tests on 74 crystals, 83 quadrupole couplings of various elements lay typically 10% from the measured ones, and within 25% four times in five, though small ones can be far off."}, "notes": ["The gradients are for atoms at rest. Vzz is the tensor's principal value of largest size. A coupling is the size of eQVzz/h, for the isotope's tabulated quadrupole moment Q (Stone, IAEA, INDC(NDS)-0833, 2021). A site's number counts its element's sites in the structure's order.", "Our tests had no ²H. Where water or a CH₃, NH₃ or NH₄ group turns, a measured coupling is an average, and can be far smaller.", "The remaining notes are on the crystal's structure and ground state.", "The gap in r²SCAN is typically 20 to 30% too narrow, by our tests."], "caution": "Some of these results are doubtful; see the notes after them.", "values": {"sites": {"La": {"Vzz_1e21_V_per_m2": -2.48, "asymmetry": 0.25, "Vzz_axis": "towards a neighbouring O", "isotope": "139La", "quadrupole_coupling_size_MHz": 12.4, "highest_NQR_line_MHz": 2.64}, "O1": {"Vzz_1e21_V_per_m2": -0.55, "asymmetry": 0.99, "isotope": "17O", "quadrupole_coupling_size_MHz": 0.343, "highest_NQR_line_MHz": 0.091}, "O2": {"Vzz_1e21_V_per_m2": 13.0, "asymmetry": 0.05, "isotope": "17O", "quadrupole_coupling_size_MHz": 8.07, "highest_NQR_line_MHz": 2.42}, "H": {"Vzz_1e21_V_per_m2": 4.57, "asymmetry": 0.0, "isotope": "2H", "quadrupole_coupling_size_MHz": 0.316, "highest_NQR_line_MHz": 0.237}}}, "structure": {"cell": {"a": 4.449, "b": 3.943, "c": 6.426, "beta": 107.35}, "sites": [["La", "2e", 0.1697, 0.25, 0.3072], ["O", "2e", 0.7403, 0.25, 0.4623], ["O", "2e", 0.7422, 0.25, 0.9399], ["H", "2e", 0.5218, 0.25, 0.9297]], "relaxed_in": "r²SCAN", "starting_structure": "a calculated one from the Materials Project"}, "ground_state": {"method": "r²SCAN", "program": "dft", "energy_above_hull_meV_per_atom": 0, "magnetic_order": "none"}, "notes_on_the_results": {"notes": ["Where the asymmetry is near 1, Vzz's sign and axis say little."]}, "run_times": {"this_property": ["r²SCAN single point with electric field gradients (8 atoms, 350 k-points): 6 s on 4 vCPUs (AMD EPYC)."]}}